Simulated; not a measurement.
{"formula": "FeHCl4", "space_group": "P2_1/m", "property": "magnetic ground state among collinear orders", "method": {"name": "r²SCAN+U+rVV10 (U = 2.5 eV on Fe)", "program": "dft", "known_error": "On oxides and halides with a U in our tests, it told rightly whether a magnet has a net moment or is an antiferromagnet in 158 of 184, missed measured ordered moments by 0.3 μB on average, and gave an order to 10 of 11 that really have none. Its competing phases and elements may have used any of our builds. Put on one zero, their energies agreed within 0.13 meV per atom in nine of ten, but about one magnetic run in fifty ended in another state."}, "notes": ["The moments are spins alone, and a site's is that within a sphere whose radius is about 0.4 of its atom's shortest bond.", "A label such as Cl3 counts that element's sites, in the structure's order.", "In our tests on five chlorides and bromides, the gap in r²SCAN with a U was up to 1.5 eV too narrow."], "caution": "Some of these results are doubtful; see the notes after them.", "structure": {"cell": {"a": 3.697, "b": 9.493, "c": 8.747, "beta": 100.32}, "sites": [["Fe", "2e", -0.0268, 0.25, 0.4329], ["H", "2e", 0.0151, 0.25, 1.043], ["Cl", "2e", 0.2564, 0.25, 0.9536], ["Cl", "2e", 0.5411, 0.25, 0.5927], ["Cl", "4f", -0.0843, 0.064, 0.2911]], "relaxed_in": "r²SCAN+U+rVV10 (U = 2.5 eV on Fe)", "starting_structure": "a calculated one from the Alexandria database"}, "values": {"magnetic_order": "antiferromagnetic", "kind_of_order_is_decided_in_this_method": true, "net_moment_μB_per_formula_unit": 0.0, "site_moments_μB": {"Fe": [3.83, -3.83], "Cl3": [0.2, -0.2]}, "list_of_orders": [{"order": "the ground state's order (spins opposed in all of the Fe–Fe pairs at 3.70 Å, none at 4.92 Å and all at 8.77 Å)", "energy_meV_per_magnetic_atom": -48}, {"order": "spins opposed in all of the Fe–Fe pairs at 3.70 Å, none at 4.92 Å and none at 8.77 Å", "energy_meV_per_magnetic_atom": -48}, {"order": "spins opposed in all of the Fe–Fe pairs at 3.70 Å, half at 4.92 Å and all at 8.77 Å", "energy_meV_per_magnetic_atom": -45}, {"order": "spins opposed in all of the Fe–Fe pairs at 3.70 Å, half at 4.92 Å and none at 8.77 Å", "energy_meV_per_magnetic_atom": -45}, {"order": "parallel spins", "energy_meV_per_magnetic_atom": 0}]}, "ground_state": {"method": "r²SCAN+U+rVV10", "program": "dft", "energy_above_hull_meV_per_atom": 83}, "notes_on_the_results": {"notes": ["By their coarse meshes of k-points, the list's energies can be several meV off.", "The crystal's relaxation moved far from the starting structure.", "Spins are opposed in all of the Fe–Fe pairs at 3.70 Å and in none at 4.88 Å. The spins form alternating (1 0 −1) layers, 3.6 Å apart.", "This is the lowest state found from 21 collinear starts. The list's distances and energies, per Fe, are from rougher runs with fewer k-points, on the structure relaxed from parallel spins. With the two compared states relaxed and with the full k-points, this state lies 51 meV per Fe below parallel spins. The list leaves out further states, from −42 up."]}}